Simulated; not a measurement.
{"formula": "Ca2AuBi", "space_group": "P4/mmm", "property": "Bader charges", "method": {"name": "r²SCAN+rVV10, with Bader's analysis of the density", "program": "our DFT code", "known_error": "In our tests on over 100 crystals, our DFT code's and VASP's mean charges of an element differed by 0.01 e in the median, and by about 0.3 e at most, in perchlorates, where our DFT code's match a calculation with all the electrons."}, "notes": ["A Bader charge is not an oxidation state: in a salt it's usually smaller, and in an alloy it also counts how the atoms share the space.", "Our own script averages the atoms' charges, and gives any maximum of the density on a bond between two like atoms of a non-metal or metalloid to those atoms.", "Electrons between the atoms, as in an electride, count as an atom's unless the density has a maximum there.", "The values leave out spin–orbit coupling."], "structure": {"cell": {"a": 5.3, "c": 3.791}, "sites": [["Ca", "2e", 0, 0.5, 0.5], ["Au", "1a", 0, 0, 0], ["Bi", "1c", 0.5, 0.5, 0]], "relaxed_in": "r²SCAN+rVV10", "starting_structure": "a calculated one from the Open Quantum Materials Database"}, "values": {"mean_charges_e": {"Ca": 1.38, "Au": -1.34, "Bi": -1.43}, "mean_basin_volumes_Å3": {"Ca": 14.6, "Au": 36.1, "Bi": 41.3}}, "ground_state": {"method": "r²SCAN+rVV10", "program": "our DFT code", "energy_above_hull_meV_per_atom": 113, "magnetic_order": "none"}, "notes_on_the_results": {"notes": ["The remaining notes are on the crystal's structure and ground state.", "Another structure of this formula, one from our own calculations in space group P2_1/m, lies 102 meV per atom below the crystal."]}, "run_times": {"this_property": ["Our DFT code, r²SCAN+rVV10 single point with Bader charges (4 atoms, 1,944 k-points): 27 s on 4 vCPUs (Intel Xeon)."]}}